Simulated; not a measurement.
{"formula": "Ag2SbTeSe2", "space_group": "Cmc2_1", "property": "Mössbauer parameters", "of": {"nucleus": "121Sb"}, "method": {"name": "r²SCAN+rVV10", "program": "dft", "known_error": "In our tests its isomer shifts missed 16 measured ones by 0.5 mm/s on average, and its quadrupole couplings missed 83 measured ones of various elements, three of them Sb's, by 10% in the median."}, "notes": ["The parameters are for atoms at rest. Velocities are for the γ ray of 37.13 keV. The coupling is eQVzz, for the ground level's tabulated quadrupole moment Q of −543 mb (Stone, IAEA, INDC(NDS)-0833, 2021).", "The isomer shift is against InSb, from the density at the nucleus by a straight line that is fitted to the measured shifts of 16 sites. In our tests that line put InSb itself at +0.47 mm/s, and not at zero. How well it ranks similar crystals hasn't been tested.", "Spin–orbit coupling is left out, which can move the gradients at and beside Sb and Te. In our tests it moved some heavy elements' by next to nothing, and Bi's in Bi₂Se₃ by over half."], "structure": {"cell": {"a": 12.616, "b": 8.203, "c": 6.902}, "sites": [["Ag", "8b", 0.1807, 0.1491, 0], ["Sb", "4a", 0, 0.3139, 0.4548], ["Te", "4a", 0, 0.2999, 0.8601], ["Se", "8b", 0.17, 0.1523, 0.3784]], "relaxed_in": "r²SCAN+rVV10", "starting_structure": "a calculated one from the Alexandria database"}, "values": {"sites": {"Sb": {"isomer_shift_mm_per_s": -3.49, "quadrupole_coupling_mm_per_s": 3.39, "Vzz_1e21_V_per_m2": -7.74, "asymmetry": 0.07, "Vzz_axis": "at 70° to its shortest bond (to Se)"}}}, "ground_state": {"method": "r²SCAN+rVV10", "program": "dft", "energy_above_hull_meV_per_atom": 145, "magnetic_order": "none"}, "notes_on_the_results": {"notes": ["By Löwdin's projections, Sb's valence shell holds 1.76 s and 2.69 p electrons, of which the p orbital along the axis of Vzz holds 1.00 electrons, and the two across it 0.84 each on average. These counts move charge from anions to cations, so they compare only between sites with like neighbours, and to about 0.03 electron. In our tests an imbalance of under 0.2 electron followed the gradient poorly. In a few test crystals an s electron was worth about −19 mm/s of shift, and a p electron +1."]}, "run_times": {"this_property": ["r²SCAN+rVV10 single point with electric field gradients, 2 runs (12 atoms): 23 s (240 k-points) and 42 s (576 k-points) on 16 vCPUs (AMD EPYC).", "r²SCAN+rVV10 single point (12 atoms, 240 k-points): 39 s on 16 vCPUs (AMD EPYC).", "Together these used 28 vCPU-minutes."]}}